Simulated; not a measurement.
{"formula": "HfNi4Cu", "space_group": "F-43m", "property": "electric field gradients and quadrupole couplings", "method": {"name": "r²SCAN", "program": "our DFT code", "known_error": "In our tests on 74 crystals, 83 quadrupole couplings of various elements lay typically 10% from the measured ones, and within 25% four times in five, though small ones can be far off."}, "notes": ["The gradients are for atoms at rest. Vzz is the tensor's principal value of largest size. A coupling is the size of eQVzz/h, for the isotope's tabulated quadrupole moment Q (Stone, IAEA, INDC(NDS)-0833, 2021).", "Spin–orbit coupling is left out, which can move the gradients at and beside Hf. In our tests it moved some heavy elements' by next to nothing, and Bi's in Bi₂Se₃ by over half.", "The gradient at Ni is less sure than the known error says. In our repeats of gradients over 0.3 × 10²¹ V/m² that passed our other checks, our DFT code's and VASP's sizes differed by over a quarter at 17 of 48 sites of Ni and 12 of 44 of Ir, against 4% of all others."], "values": {"sites": {"Hf": {"Vzz_1e21_V_per_m2": 0.0}, "Ni": {"Vzz_1e21_V_per_m2": -1.95, "asymmetry": 0.0, "Vzz_axis": "along ⟨111⟩", "isotope": "61Ni", "quadrupole_coupling_size_MHz": 7.65, "highest_NQR_line_MHz": 3.82}, "Cu": {"Vzz_1e21_V_per_m2": 0.0}}}, "structure": {"cell": {"a": 6.64}, "sites": [["Hf", "4a", 0, 0, 0], ["Ni", "16e", 0.624, 0.624, 0.624], ["Cu", "4c", 0.25, 0.25, 0.25]], "relaxed_in": "r²SCAN", "starting_structure": "a calculated one from the Open Quantum Materials Database"}, "ground_state": {"method": "r²SCAN", "program": "our DFT code", "energy_above_hull_meV_per_atom": 0, "magnetic_order": "none"}, "notes_on_the_results": {"notes": ["Among the atoms of Ni, Vzz lies along 4 different directions.", "By Löwdin's projections, Ni's d orbitals hold 8.86 electrons, and dxy + dx²−y² − (dxz + dyz)/2 − dz² is +0.09, with z along the axis of Vzz. These counts move charge from anions to cations, so they compare only between sites with like neighbours, and to about 0.03 electron. A positive imbalance makes Vzz more positive, but uneven p orbitals, which aren't counted, often outweigh it."]}, "run_times": {"this_property": ["Our DFT code, r²SCAN single point with electric field gradients, 2 runs (6 atoms): 23 s (14×14×14 k-mesh) and 38 s (5,488 k-points) on 4 vCPUs (AMD EPYC).", "Our DFT code, r²SCAN single point (6 atoms, 11×11×11 k-mesh): 17 s on 4 vCPUs (AMD EPYC).", "Together these used 5.2 vCPU-minutes."]}}